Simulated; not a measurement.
{"formula": "CaTe2O5", "space_group": "P2_1/c", "property": "the electronic and static permittivities, Born charges and optical vibrations at Γ", "method": {"name": "the dielectric response, starting from the crystal as relaxed in r²SCAN", "program": "our DFT code", "run_in": "r²SCAN", "as_run": ["Our DFT code calculated the response to a field and the vibrations at Γ by perturbation theory in r²SCAN, for the relaxed crystal."], "by_quantity": ["birefringence: r²SCAN, of the electrons alone, at long wavelengths; in size", "refractive index: r²SCAN, of the electrons alone, at long wavelengths"], "in_general": "Perturbation theory gives the electronic permittivity and, except in most magnets, the Born charges. Where it can't take the ground state's functional, another stands in. Harmonic vibrations give the ions' part. Against measurements, r²SCAN's electronic permittivity was typically 5% off (HSE06's 2%), at worst 31% high or 66% low, and the top frequency 3%. Across 120 crystals, r²SCAN's static permittivity was typically 4% off below 20, and 21% above. Our DFT code gives the electrons' response and force constants. A repeat uses VASP. Our own scripts take slopes where runs give only forces or Berry phases, impose symmetry and sum rules, find the modes, and apply Gonze and Lee's formulas."}, "notes": ["Our DFT code calculated the response to a field and the vibrations at Γ by perturbation theory in r²SCAN, for the relaxed crystal."], "structure": {"cell": {"a": 9.469, "b": 5.735, "c": 11.093, "beta": 114.76}, "sites": [["Ca", "4e", 0.0221, 0.2012, 0.1396], ["Te", "4e", 0.2612, 0.6809, 0.2215], ["Te", "4e", 0.3492, 0.143, 0.4901], ["O", "4e", 0.1171, 0.6428, 0.5866], ["O", "4e", 0.1391, 0.511, 0.2855], ["O", "4e", 0.2043, 0.522, 0.8453], ["O", "4e", 0.2253, 0.0883, 0.5977], ["O", "4e", 0.4779, 0.6066, 0.0909]], "relaxed_in": "r²SCAN", "starting_structure": "a measured one from the Crystallography Open Database"}, "values": {"electronic_permittivity": 3.55, "static_permittivity": 12.6, "refractive_index": 1.883, "birefringence": 0.167, "lowest_optical_vibration_at_Γ_in_cm⁻¹": 55, "highest_vibration_at_Γ_without_the_longitudinal_shift_in_cm⁻¹": 796, "highest_vibration_at_Γ_with_the_longitudinal_shift_in_cm⁻¹": 796}, "notes_on_the_results": {"notes": ["Electronic permittivity ε∞, with the ions held: 3.29 along b, and from 3.41 to 3.93 in the plane of a and c, with a mean of 3.55. Well below the gap and above the vibrations, the mean gives a refractive index of 1.883, and the birefringence is 0.167.", "Born charges in e, as means over directions, with their range over an element's sites: Ca +2.64, Te +3.51 to +3.54, O −2.23 to −1.74.", "Static permittivity, with the ions free and the cell held: 9.83 along b, and from 8.54 to 19.4 in the plane of a and c, with a mean of 12.6. Of the 9.04 that the ions add to the mean, 1.71 comes from the vibration at 60 cm⁻¹ (kinetic energy 70% Te, 19% O and 11% Ca) and 0.81 from that at 256 cm⁻¹ (64% Ca, 19% O and 17% Te). The lowest vibration that adds 0.1 or more is at 56 cm⁻¹ (85% Te and 13% O), and adds 0.21. The polar vibrations' mean frequency, weighted by what each adds and taken over inverse squares, is 104 cm⁻¹.", "Optical vibrations at Γ, without the longitudinal shift, run from 55 to 796 cm⁻¹, and number 93. The lowest one's kinetic energy is 76% Te, 14% O and 10% Ca, and the highest one's 92% O. With the field that a long polar wave brings, the highest frequency in any direction is 796 cm⁻¹."]}, "run_times": {"this_calculation": ["Our DFT code, r²SCAN DFPT Γ-point phonons, permittivity and Born charges with their ground state (32 atoms, 16 k-points, 16-point k-mesh for the density and further k-points of its own for the field's response): 2.4 min on 16 vCPUs (Intel Xeon)."]}}